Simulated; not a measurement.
{"formula": "Ti2PtCu", "space_group": "P2_1/m", "property": "Bader charges", "method": {"name": "r²SCAN, with Bader's analysis of the density", "program": "our DFT code", "known_error": "In our tests on over 100 crystals, our DFT code's and VASP's mean charges of an element differed by 0.01 e in the median, and by about 0.3 e at most, in perchlorates, where our DFT code's match a calculation with all the electrons."}, "notes": ["Sites are numbered by element in the order of the structure's list, and are given only where an element's atoms differ by 0.05 e or more.", "A Bader charge is not an oxidation state: in a salt it's usually smaller, and in an alloy it also counts how the atoms share the space.", "Our own script averages the atoms' charges, and gives any maximum of the density on a bond between two like atoms of a non-metal or metalloid to those atoms.", "Electrons between the atoms, as in an electride, count as an atom's unless the density has a maximum there.", "The values leave out spin–orbit coupling.", "The remaining notes are on the crystal's structure and ground state.", "r²SCAN can give a metal moments that are too large, or that the real one lacks, and can choose the wrong order."], "structure": {"cell": {"a": 4.841, "b": 4.485, "c": 5.466, "beta": 92.89}, "sites": [["Ti", "2e", 0.187, 0.25, 0.4814], ["Ti", "2e", 0.2015, 0.25, 0.9771], ["Pt", "2e", 0.679, 0.25, 0.7564], ["Cu", "2e", 0.6665, 0.25, 0.2554]], "relaxed_in": "r²SCAN", "starting_structure": "a calculated one from the Alexandria database"}, "values": {"mean_charges_e": {"Ti": 1.3, "Pt": -1.98, "Cu": -0.62}, "charges_of_unlike_sites_e": {"Ti1": 1.25, "Ti2": 1.35}, "mean_basin_volumes_Å3": {"Ti": 10.5, "Pt": 23.6, "Cu": 14.8}}, "ground_state": {"method": "r²SCAN", "program": "our DFT code", "energy_above_hull_meV_per_atom": 37, "magnetic_order": "antiferromagnetic"}, "run_times": {"this_property": ["Our DFT code, r²SCAN single point with Bader charges (16 atoms, 384 k-points, spin-polarised): 78 s on 16 vCPUs (AMD EPYC)."]}}